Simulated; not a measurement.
{"formula": "TiTa2Al2", "space_group": "P4/mbm", "property": "orbital make-up of the electronic states", "method": {"name": "r²SCAN, with Löwdin's projections of the states", "program": "our DFT code", "known_error": "In our tests on 61 crystals, our DFT code and VASP agreed within 0.05 eV on a centre and 1 point on a share nine times in ten, but another choice of orbitals often changes a share by 10 to 60% of itself, and typically moves a centre by 0.1 eV, or by 0.3 for an early metal's d and 0.7 for a metal's p."}, "notes": ["Our DFT code projects the states on free atoms' orbitals, made orthogonal by Löwdin's method, and our own script averages over energy, so counts and shares are approximate.", "A shell's centre is the mean energy of the middle 80% of its filled states, over all its element's atoms, and its marks are the means around their 10% and 90% points. Its count includes its share of the bonds, so a formally empty shell has one too.", "Energies are from the Fermi level, and states are counted down to −17 eV. A shell may have gaps between its marks, so its centre is a mean and needn't be a level. Weight in a distant band can pull a mark far out, and the centre too.", "Densities of states are of both spins, and are converged to about 5%, except beside narrow peaks and in dips. Those at the Fermi level are averaged over about 0.1 eV, so beside a steep edge they take in its tail.", "The rest of the states lies in shells that aren't named, such as most elements' outer s, or in no orbital, as between the atoms. Most metals' empty p shells aren't projected on, so their neighbours' counts and shares take in part of that weight.", "These states are calculated without spin–orbit coupling, which would split Ta 5d."], "values": {"filled_shells": {"Ti 3d": {"electrons_per_atom": 2.8, "centre_eV": -1.09, "lower_mark_eV": -3.3, "upper_mark_eV": -0.2}, "Ta 5d": {"electrons_per_atom": 4.2, "centre_eV": -1.68, "lower_mark_eV": -4.5, "upper_mark_eV": -0.4}, "Al 3p": {"electrons_per_atom": 2.4, "centre_eV": -2.71, "lower_mark_eV": -6.1, "upper_mark_eV": -1.0}}, "states_at_the_fermi_level_per_eV_per_atom": 0.55, "mean_states_per_eV_per_atom_in_ranges_from_the_fermi_level": {"−1.5 to 0 eV": 1.06, "−0.3 to 0 eV": 0.73, "0 to 0.3 eV": 0.48, "0 to 1.5 eV": 0.47}, "shares_at_the_fermi_level_percent": {"Ta 5d": 58, "Ti 3d": 31, "Al 3p": 5, "the rest": 6}, "states_at_the_fermi_level_per_eV_per_atom_of_its_element": {"Ti 3d": 0.87, "Ta 5d": 0.8, "Al 3p": 0.073}}, "structure": {"cell": {"a": 6.964, "c": 3.456}, "sites": [["Ti", "2a", 0, 0, 0], ["Ta", "4h", 0.1729, 0.6729, 0.5], ["Al", "4g", 0.3736, 0.8736, 0]], "relaxed_in": "r²SCAN", "starting_structure": "a calculated one from the Alexandria database"}, "ground_state": {"method": "r²SCAN", "program": "our DFT code", "energy_above_hull_meV_per_atom": 110, "magnetic_order": "none"}, "notes_on_the_results": {"notes": ["Within 1.5 eV of the Fermi level the density of states, per eV and atom and averaged over about 0.1 eV, is highest (1.31) at the lower end of that range. Within 1.5 eV of the Fermi level it is lowest (0.33) at +0.60 eV."]}, "run_times": {"this_property": ["Our DFT code, r²SCAN single point with density of states (10 atoms, 250 k-points, 1,900-point k-mesh for the density of states): 22 s on 16 vCPUs (Intel Xeon)."]}}